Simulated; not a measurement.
{"formula": "Ba6Ir2Au", "space_group": "P-31m", "property": "Bader charges", "method": {"name": "r²SCAN, with Bader's analysis of the density", "program": "our DFT code", "known_error": "In our tests on over 100 crystals, our DFT code's and VASP's mean charges of an element differed by 0.01 e in the median, and by about 0.3 e at most, in perchlorates, where our DFT code's match a calculation with all the electrons."}, "notes": ["A Bader charge is not an oxidation state: in a salt it's usually smaller, and in an alloy it also counts how the atoms share the space.", "Our own script averages the atoms' charges, and gives any maximum of the density on a bond between two like atoms of a non-metal or metalloid to those atoms.", "Electrons between the atoms, as in an electride, count as an atom's unless the density has a maximum there.", "The values leave out spin–orbit coupling."], "values": {"mean_charges_e": {"Ba": 0.92, "Ir": -1.98, "Au": -1.46}, "mean_basin_volumes_Å3": {"Ba": 41.1, "Ir": 44.7, "Au": 53.5}, "electrons_outside_the_atoms_per_formula_unit": 0.13}, "structure": {"cell": {"a": 7.774, "c": 7.521}, "sites": [["Ba", "6k", 0.3486, 0, 0.2251], ["Ir", "2c", "1/3", "2/3", 0], ["Au", "1b", 0, 0, 0.5]], "relaxed_in": "r²SCAN", "starting_structure": "a calculated one from the Alexandria database"}, "ground_state": {"method": "r²SCAN", "program": "our DFT code", "energy_above_hull_meV_per_atom": 29, "magnetic_order": "none"}, "notes_on_the_results": {"notes": ["The density has maxima away from the nuclei, whose 0.13 electrons per formula unit belong to no atom."]}, "run_times": {"this_property": ["Our DFT code, r²SCAN single point with Bader charges (9 atoms, 7×7×7 k-mesh): 38 s on 4 vCPUs (AMD EPYC)."]}}